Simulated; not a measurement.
{"formula": "Eu2Si", "space_group": "Pnma", "property": "Bader charges", "method": {"name": "r²SCAN, with Bader's analysis of the density", "program": "our DFT code", "known_error": "In our tests on over 100 crystals, our DFT code's and VASP's mean charges of an element differed by 0.01 e in the median, and by about 0.3 e at most, in perchlorates, where our DFT code's match a calculation with all the electrons."}, "notes": ["Sites are numbered by element in the order of the structure's list, and are given only where an element's atoms differ by 0.05 e or more.", "A Bader charge is not an oxidation state: in a salt it's usually smaller, and in an alloy it also counts how the atoms share the space.", "Our own script averages the atoms' charges, and gives any maximum of the density on a bond between two like atoms of a non-metal or metalloid to those atoms.", "Electrons between the atoms, as in an electride, count as an atom's unless the density has a maximum there.", "The remaining notes are on the crystal's structure and ground state.", "r²SCAN puts Eu's filled 4f levels too high, which narrows the gap of a compound of divalent Eu or closes it, and its volume can be 5% too small.", "r²SCAN can choose the wrong magnetic order in a metal."], "caution": "The crystal's structure or ground state is in some doubt; see the notes after the results.", "structure": {"cell": {"a": 7.607, "b": 4.901, "c": 9.397}, "sites": [["Eu", "4c", 0.0256, 0.25, 0.1798], ["Eu", "4c", 0.1538, 0.25, 0.5759], ["Si", "4c", 0.246, 0.25, 0.8917]], "relaxed_in": "r²SCAN", "starting_structure": "a measured one from the Crystallography Open Database"}, "values": {"mean_charges_e": {"Eu": 1.09, "Si": -2.19}, "charges_of_unlike_sites_e": {"Eu1": 1.12, "Eu2": 1.06}, "mean_basin_volumes_Å3": {"Eu": 23.8, "Si": 40.1}}, "ground_state": {"method": "r²SCAN", "program": "our DFT code", "energy_above_hull_meV_per_atom": 0, "magnetic_order": "ferromagnetic"}, "notes_on_the_results": {"notes": ["The remaining notes are on the crystal's structure and ground state.", "Its volume ends 5% smaller than in the measured structure from which it began, which is beyond the usual error."]}, "run_times": {"this_property": ["Our DFT code, r²SCAN single point with Bader charges (12 atoms, 240 k-points, spin-polarised): 83 s on 16 vCPUs (AMD EPYC)."]}}